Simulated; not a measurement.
{"formula": "HfZrO4", "space_group": "P2_1/c", "property": "large polarons", "method": {"name": "r²SCAN, by Fröhlich's model and Feynman's solution of it, from the band masses, the Born charges and the vibrations at Γ", "program": "dft", "known_error": "In our tests on six simple semiconductors and halides, the electrons' coupling lay within 20% of the value that follows from measurements in five (listed by Devreese, arXiv:cond-mat/0004497) and was half of it in CuCl (whose measured phonon we took from memory), and holes, edges of d or f bands and compounds of Pb, Bi or Po weren't tested."}, "notes": ["Spin–orbit coupling is left out. Where an edge is made of the levels of Hf, other than s levels, it can change that carrier's mass severalfold, and the other values change with the mass.", "Masses are in electron masses, at the polar phonons' energy from each band edge, and α is the Fröhlich coupling. The model leaves out short-range forces, which can trap a carrier whatever its α.", "Here k is in the reciprocal vectors of the cell that is given.", "The remaining notes are on the crystal's structure and ground state.", "The gap in r²SCAN is typically 20 to 30% too narrow, by our tests."], "caution": "Some of these results are doubtful; see the notes after them.", "values": {"electron_frohlich_coupling": null, "electron_polaron_binding_meV": null, "electron_polaron_mass_m_e": null, "hole_frohlich_coupling": 3.44, "hole_polaron_binding_meV": 299, "hole_polaron_mass_m_e": 4.2, "mean_longitudinal_polar_phonon_meV": 83}, "structure": {"cell": {"a": 5.834, "b": 4.853, "c": 5.833, "beta": 112.55}, "sites": [["Hf", "2a", 0, 0, 0], ["Zr", "2d", 0.5, 0, 0.5], ["O", "4e", 0.151, 0.1963, 0.3452], ["O", "4e", 0.3456, 0.6929, 0.6507]], "relaxed_in": "r²SCAN", "starting_structure": "a calculated one from the Materials Project"}, "ground_state": {"method": "r²SCAN", "program": "dft", "energy_above_hull_meV_per_atom": 52, "magnetic_order": "none"}, "notes_on_the_results": {"notes": ["ε∞ is 4.52 and ε₀ is 30.3, and 1/ε∞ − 1/ε₀, as a mean over directions, is 0.188. The longitudinal polar modes that screen most lie between 51 and 91 meV.", "Electrons, at Γ: the conductivity mass is 0.95, and α uses ⟨√m⟩² = 0.98, over 2 bands. Summed over the polar modes, α is 2.42, and with a mean phonon of 83 meV the length √(ħ/2mω) is 6.8 Å. The polaron is bound by 207 meV, and its mass is 1.5. The bands' mixing, which is left out, would make the polaron heavier. None of these numbers for the electrons counts as a value, since in r²SCAN another valley at the zone-boundary point k = (0.5, 0.5, −0.5), or a flat stretch of the band, lies within 0.05 eV of their edge, and the model leaves that out.", "Holes, at Γ: the conductivity mass is 2.0, and α uses ⟨√m⟩² = 2.0. Summed over the polar modes, α is 3.44, and with a mean phonon of 83 meV the length √(ħ/2mω) is 4.8 Å. The polaron is bound by 299 meV, and its mass is 4.2. So heavy a carrier, with so short a length, may really be a small polaron, which this model doesn't describe.", "The remaining notes are on the crystal's structure and ground state.", "Another structure of this formula, one from the Materials Project in space group I4_1md, lies 14 meV per atom below the crystal."]}, "run_times": {"this_property": ["r²SCAN DFPT Γ-point phonons, permittivity and Born charges with their ground state (12 atoms, 64 k-points, further k-points of its own for the field's response): 64 s on 4 vCPUs (AMD EPYC 9R45).", "r²SCAN single point with band energies, 4 runs (12 atoms, 64 k-points): from 8 s (bands at 5 k-points) to 22 s (bands at 105 k-points) on 4 vCPUs (AMD EPYC), summing to 51 s.", "Together these used 7.7 vCPU-minutes."]}}